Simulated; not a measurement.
{"formula": "ScAuGe", "space_group": "P6_3mc", "property": "Seebeck coefficient against doping and temperature", "of": {"carriers": "holes"}, "method": {"name": "Boltzmann equation at a constant relaxation time, on HSE06's bands with spin–orbit coupling, as our own script fitted them to its levels and r²SCAN's", "program": "The DFT code and BoltzTraP2 26.3.1", "known_error": "In our tests on five undoped semimetals at 300 K, it had the wrong sign in two, and missed the measured coefficients by 8 to 79 μV/K, while it gave another, Fe₂VAl, a false gap of about 1 eV. In later tests with the DFT code on ScAs and WSi₂, whose bands overlap by over 1 eV, it had the right signs, and missed their small coefficients by up to 7 μV/K. Our only test on a doped crystal whose bands overlap by over 0.1 eV in r²SCAN was Cu₃SbSe₄, which is really a semiconductor, and there it missed measured coefficients by up to 370 μV/K."}, "notes": ["BoltzTraP2 interpolated the bands from 759 k-points that symmetry leaves distinct, and misses further points near the edges by about 3 meV.", "Each mass is that of one parabolic band with as many holes and the same conductivity or Seebeck coefficient. Those are of the holes alone, and count the undoped crystal's own among them.", "The values without an axis are for grains of all orientations side by side.", "While one sign of carrier conducts, the coefficient depends on how the relaxation time changes with energy, and not on its length. The second set of values has scattering in proportion to the density of states, which in doped crystals missed measurements by more, nearly always falling short, and sometimes had the wrong sign. Among undoped semimetals it had the measured sign in CoSi, NbP, NbAs, TaAs and ScAs, but on r²SCAN's bands not in Fe₂VAl.", "Doping only moves the Fermi level in the static crystal's bands, which is crude at 10²¹ per cm³. Phonon drag and polarons are left out, and whether the crystal can be so doped or so heated isn't calculated."], "caution": "Some of these results are doubtful; see the notes after them.", "structure": {"cell": {"a": 4.324, "c": 6.914}, "sites": [["Sc", "2a", 0, 0, 0], ["Au", "2b", "1/3", "2/3", 0.1949], ["Ge", "2b", "1/3", "2/3", 0.7979]], "relaxed_in": "r²SCAN", "starting_structure": "a measured one from the Crystallography Open Database"}, "values": {"net_doping_per_cm3": [1e+18, 1e+19, 1e+20, 1e+21], "seebeck_coefficient_microvolt_per_K": {"300 K": [-11, -10, 0, null], "600 K": [-1, 0, 10, null], "900 K": [10, 11, 18, 37]}, "seebeck_coefficient_with_scattering_by_density_of_states_microvolt_per_K": {"300 K": [113, 110, 77, null], "600 K": [66, 65, 49, null], "900 K": [48, 47, 38, -25]}, "seebeck_coefficient_by_axis_microvolt_per_K": {"a": {"300 K": [-4, -3, 5, null], "600 K": [9, 10, 17, null], "900 K": [20, 21, 26, 29]}, "c": {"300 K": [-47, -45, -23, null], "600 K": [-49, -47, -25, null], "900 K": [-39, -37, -19, 67]}}, "conductivity_over_relaxation_time_1e18_per_ohm_m_s": {"300 K": [28, 28, 28, null], "600 K": [32, 32, 33, null], "900 K": [38, 38, 39, 71]}, "conductivity_over_relaxation_time_by_axis_1e18_per_ohm_m_s": {"a": {"300 K": [35, 35, 35, null], "600 K": [40, 40, 41, null], "900 K": [47, 47, 48, 83]}, "c": {"300 K": [14, 14, 13, null], "600 K": [16, 16, 16, null], "900 K": [20, 20, 20, 46]}}, "undoped_seebeck_coefficient_microvolt_per_K": {"300 K": -11, "600 K": -1, "900 K": 10}, "undoped_seebeck_coefficient_with_scattering_by_density_of_states_microvolt_per_K": {"300 K": 113, "600 K": 67, "900 K": 48}, "undoped_seebeck_coefficient_by_axis_microvolt_per_K": {"a": {"300 K": -4, "600 K": 9, "900 K": 20}, "c": {"300 K": -47, "600 K": -50, "900 K": -39}}, "undoped_conductivity_over_relaxation_time_1e18_per_ohm_m_s": {"300 K": 28, "600 K": 32, "900 K": 38}, "undoped_conductivity_over_relaxation_time_by_axis_1e18_per_ohm_m_s": {"a": {"300 K": 35, "600 K": 40, "900 K": 47}, "c": {"300 K": 14, "600 K": 16, "900 K": 20}}, "undoped_carriers_of_each_sign_per_cm3": {"300 K": 1.6e+20, "600 K": 2.1e+20, "900 K": 2.8e+20}, "fermi_level_below_the_valence_band_top_eV": {"300 K": [0.5, 0.51, 0.53, null], "600 K": [0.56, 0.56, 0.58, null], "900 K": [0.61, 0.62, 0.64, 1.01]}, "conductivity_mass_in_electron_masses": {"300 K": [0.19, 0.19, 0.2, null], "600 K": [0.21, 0.21, 0.22, null], "900 K": [0.24, 0.24, 0.24, 0.4]}, "seebeck_mass_in_electron_masses": {"300 K": [0.23, 0.23, 0.23, null], "600 K": [0.24, 0.24, 0.25, null], "900 K": [0.27, 0.27, 0.27, 0.42]}, "highest_power_factor_over_relaxation_time_1e10_W_per_m_K2_s": {"300 K": 1.2, "600 K": 3.7, "900 K": 9.8}, "doping_at_that_power_factor_per_cm3": {"300 K": 4e+20, "600 K": 4e+20, "900 K": 1e+21}, "seebeck_coefficient_at_that_power_factor_microvolt_per_K": {"300 K": 17, "600 K": 28, "900 K": 37}, "overlap_of_these_bands_eV": 0.51}, "ground_state": {"method": "r²SCAN", "program": "dft", "energy_above_hull_meV_per_atom": 0, "magnetic_order": "none"}, "notes_on_the_results": {"notes": ["The bands are r²SCAN's, corrected by a fit to HSE06's own levels at 54 k-points. Near the edges the fit misses a point that is left out of it by about 8 meV, on average.", "The bands have an overlap of 0.51 eV, against an overlap of 0.42 eV in r²SCAN with spin–orbit coupling. A narrow gap or an overlap can change much with the method, and these results with it. HSE06 was made self-consistent on a thin k-mesh, which can widen a narrow gap by about 0.05 eV.", "Within 0.3 eV of their top, the valence bands have maxima at Γ (one valley) and at Γ (one valley, 0.18 eV lower).", "If the real crystal has a gap, even HSE06 may leave it too narrow or closed, since the structure was relaxed without one, which can move the bonds that set it.", "The undoped crystal's own electrons and holes change the coefficient by 10 μV/K or more up to 10²⁰ per cm³ at 300 K, up to 10²⁰ at 600 K and up to 10²⁰ at 900 K, and the second set's often at heavier doping and lower temperature too. Those values, of which some even have their sign reversed, hang on the overlap, and on giving electrons and holes the same relaxation time.", "The undoped values hang on the overlap, and the coefficient above all on the assumption that electrons and holes have the same relaxation time. At 300 and 600 K the two sets disagree even in its sign, so the bands alone don't settle it.", "A null Seebeck coefficient at one doping is where the Fermi level would lie over 0.5 eV beyond the overlap, which wasn't calculated.", "The highest power factor is sought among the dopings of 10¹⁷ to 10²¹ per cm³ that give the coefficient the carriers' own sign, and leave the Fermi level within 0.5 eV of the overlap. At 900 K it is still rising at one of those limits. At 300, 600 and 900 K its coefficient is under 100 μV/K in size, so the carriers' own conduction of heat would leave a poor thermoelectric."]}, "run_times": {"this_property": ["r²SCAN+SOC single point with band energies, 11 runs (6 atoms, 600 k-points): from 14 s (bands at 48 k-points) to 38 s (bands at 122 k-points) on 16 vCPUs (AMD EPYC), summing to 4.3 min.", "Gaussian-process model of a hybrid's correction to the bands, 4 runs: 6 to 7 s each on 4 vCPUs (AMD EPYC), summing to 25 s.", "HSE06+SOC single point with band energies, 3 runs (6 atoms, 48 k-points, light settings): from 4.3 min to 4.5 min (both of those: bands at 14 k-points) on 16 vCPUs (AMD EPYC), summing to 13 min.", "BoltzTraP2, band interpolation and Boltzmann transport (6 atoms, 20 bands, 759 irreducible k-points): 59 s on 4 vCPUs (AMD EPYC).", "BoltzTraP2, band interpolation and search for valleys (6 atoms, 20 bands, 759 irreducible k-points): 45 s on 4 vCPUs (AMD EPYC).", "Together these used 4.8 vCPU-hours."]}}